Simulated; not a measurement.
{"material": "amorphous SiO₂/largely crystalline HfO₂ with an oxide layer of 75% Yb and 25% Mg", "family": "dipole layers between amorphous silica and largely crystalline hafnia", "design": {"dopant": "Mg", "codopant": "Yb", "share": 75}, "added_cations_1e14_per_cm2": {"Mg": 1.81, "Yb": 5.44}, "method": "Learned potentials made this structure. NEP89 quenched the two films, and PET-MAD relaxed them, and then, with every mass set to 25 u, melted the middle of the stack at 5000 K, held it at 3200 K for 4.5 ps, cooled it to 1400 K in 9 ps and then to 100 K, and relaxed it. r²SCAN in VASP at 420 eV (PAW, Γ point, dipole correction) then relaxed it for up to 12 steps, towards 0.12 eV/Å. Atoms tagged 0 stayed where the potentials put them, and those tagged 2 moved as one body. A threshold shift is the vacuum step of a blank, which is the same stack with a layer of HfO₂, less this stack's. The learned potential is poor for open 4f shells, so it melted Lu in place of Yb, and only the DFT relaxation tells the two apart. There Yb is trivalent, with its 4f electrons held in the core, so their levels are left out of the gap. Our DFT code has no PAW file of Eu, Gd or Yb with 4f in the core, so VASP calculated these cells. The undoped ones are our DFT code's.", "check_against_measurements": "This method missed its check: for six elements, differences between mean shifts were 0.32 V off, where 0.25 was allowed and predicting no change gives 0.44. That supports a large change's direction, and not its size. The other quantities are unchecked. No measured shift was compared for Yb.", "limits": "There is no silicon channel, gate metal or fixed charge, and the layer was put at the interface by hand. The potentials have no explicit long-range electrostatics. PET-MAD's energies favour large dipoles more than r²SCAN's do, so it probably exaggerates differences between layers. The slab's free faces can set its gap. The melt's height is fixed by an assumed volume for each oxide, which the added thickness mostly repeats.", "note": "This is one small glass. Its step scatters from glass to glass by 0.6 to 1.2 V, depending on the layer, so only the mean of many is a prediction. A state's shares are of its weight inside VASP's PAW spheres, and another division would give other shares.", "zero_of_the_shifts": "The blank only adds HfO₂ to HfO₂, which should shift nothing, yet its vacuum step lies 0.26 ± 0.05 V from that of the stack with no layer, for an unknown cause. So the zero of these shifts is unsure by about that much, and those from the blank were mostly more negative than the measured ones.", "threshold_shift_of_all_cells_V": {"mean": -0.277, "standard_error": 0.067, "cells": 126, "mean_from_the_stack_with_no_layer": -0.003}, "r2SCAN": {"vacuum_step_hafnia_less_silica_eV": -1.386, "slab_gap_eV": 4.439, "highest_filled_state_shares": {"Si": 0.0, "O": 0.95, "Hf": 0.05, "Yb": 0.0, "Mg": 0.0}, "lowest_empty_state_shares": {"Si": 0.01, "O": 0.13, "Hf": 0.85, "Yb": 0.02, "Mg": 0.0}, "threshold_shift_V": -0.706, "largest_force_left_eV_per_angstrom": 0.08, "dopants": {"Mg": {"effective_coordination_number": 5.16, "oxygen_bond_angstrom": 2.084, "share_of_its_oxygens_on_Si": 0.45, "share_of_its_oxygens_on_Hf": 0.45}, "Yb": {"effective_coordination_number": 4.89, "oxygen_bond_angstrom": 2.193, "share_of_its_oxygens_on_Si": 0.46, "share_of_its_oxygens_on_Hf": 0.5}}, "Si_O_Si_bridges": 42, "oxygens_on_one_Si": 12, "O_O_bonds": 0}, "structure_from_the_learned_potentials": {"cell_angstrom": [10.5, 10.5, 29.0], "elements": "Si O Si Si Si O O O O Si O O Si O O O O O Si O O Si O O Si Si O Si O Si O O O O Si O O Si O Si O O O Si Si O Si Si Si O Si O O O Si O O O O O O O O Si O O O O O Si O O O Hf Hf Hf Hf Hf Hf O Hf O Hf O O O O O Hf Hf O O O O Hf O O O Hf O O O O O Hf O O O O Hf Hf Hf Hf O O O O O O O O Hf O Hf O O O Hf O O O O Hf O O O O Hf O Hf O O Hf O O Yb Yb O Mg O O O O O Yb Yb O O O O Yb Mg Yb", "tags": "1111011000111011111000110010011000100100011110010011110001100100001101111212212111112121222112222111121212112122121122111121122111221122222212221111111111111111111", "positions_angstrom": [[9.11, 9.115, 12.019], [8.097, 10.416, 11.805], [5.427, 8.683, 11.202], [2.271, 7.26, 9.594], [8.864, 7.868, 6.488], [10.347, 2.118, 12.358], [1.57, 5.956, 10.268], [5.533, 2.681, 6.825], [7.373, 4.471, 6.185], [2.384, 2.802, 9.04], [4.963, 1.389, 16.806], [9.334, 3.892, 10.439], [4.742, 5.625, 11.903], [10.433, 10.126, 8.716], [4.471, 9.754, 10.428], [8.731, 1.35, 9.854], [8.94, 8.154, 10.69], [3.464, 1.769, 9.83], [7.904, 7.526, 9.585], [9.747, 3.645, 5.536], [7.304, 3.575, 8.629], [9.928, 2.061, 5.916], [4.746, 7.309, 11.892], [3.434, 0.386, 14.988], [4.35, 5.27, 8.945], [6.373, 3.944, 7.335], [2.527, 0.764, 17.487], [0.784, 9.171, 7.704], [3.167, 4.187, 8.826], [1.632, 5.687, 11.874], [0.706, 4.439, 12.213], [6.188, 0.344, 5.806], [8.029, 0.079, 7.651], [1.421, 7.861, 8.389], [0.099, 3.241, 11.258], [2.064, 2.247, 7.577], [4.922, 0.519, 8.159], [4.991, 0.732, 15.372], [10.311, 8.581, 6.567], [8.949, 4.845, 6.318], [3.718, 6.763, 9.024], [2.256, 8.377, 10.758], [5.697, 4.996, 13.004], [8.536, 4.524, 9.205], [4.714, 0.72, 9.737], [1.906, 10.106, 7.02], [2.13, 1.106, 6.444], [7.614, 1.304, 11.03], [5.07, 1.144, 6.659], [5.334, 5.141, 7.676], [2.271, 10.394, 16.064], [2.531, 8.998, 13.309], [6.125, 1.205, 10.383], [7.9, 5.921, 9.743], [7.746, 10.481, 6.046], [3.649, 1.097, 5.86], [9.071, 6.394, 5.812], [5.059, 5.075, 10.404], [1.814, 3.865, 19.434], [9.815, 1.931, 7.545], [0.899, 1.515, 5.445], [5.811, 9.353, 12.636], [9.45, 4.824, 7.875], [9.256, 0.728, 8.484], [8.181, 7.773, 7.972], [7.981, 8.925, 5.606], [3.169, 5.367, 12.335], [7.549, 2.407, 12.167], [8.751, 1.072, 5.329], [1.515, 8.515, 12.208], [6.486, 8.158, 10.087], [1.138, 2.891, 10.041], [3.646, 6.489, 17.99], [7.043, 9.193, 23.242], [5.918, 8.278, 17.019], [8.793, 6.609, 22.143], [5.291, 1.358, 22.141], [3.604, 5.105, 19.51], [5.291, 6.607, 22.144], [6.892, 6.691, 17.947], [6.992, 5.279, 19.572], [8.639, 9.228, 19.4], [8.822, 2.583, 18.593], [1.986, 9.086, 19.309], [1.79, 10.488, 23.612], [5.381, 3.921, 19.419], [0.046, 5.201, 21.664], [1.157, 3.13, 15.845], [0.042, 9.196, 23.243], [1.791, 6.608, 22.148], [0.039, 10.45, 21.659], [10.431, 1.317, 18.091], [1.852, 6.363, 19.972], [3.54, 10.445, 21.657], [0.042, 3.944, 23.245], [7.043, 2.47, 21.853], [1.79, 2.794, 23.668], [5.285, 6.317, 20.104], [8.89, 7.572, 18.076], [3.56, 3.763, 17.593], [8.779, 6.456, 19.896], [8.793, 8.045, 23.67], [8.819, 1.117, 20.055], [5.291, 10.486, 23.614], [6.958, 0.017, 19.502], [0.043, 7.726, 21.853], [8.649, 0.673, 14.821], [5.833, 1.508, 14.249], [8.79, 10.487, 23.618], [3.412, 0.012, 19.468], [8.793, 1.358, 22.143], [3.542, 9.194, 23.241], [0.028, 10.246, 19.365], [1.792, 8.047, 23.671], [1.826, 1.107, 19.984], [1.822, 6.214, 16.088], [7.044, 10.444, 21.657], [3.541, 7.72, 21.856], [7.785, 8.923, 16.847], [10.307, 3.867, 17.863], [2.666, 8.87, 16.487], [5.626, 3.048, 17.598], [0.041, 2.478, 21.85], [1.609, 2.649, 17.733], [5.023, 7.126, 15.569], [7.043, 7.72, 21.854], [8.789, 5.236, 23.615], [1.846, 7.538, 17.856], [10.498, 8.9, 17.648], [5.363, 9.387, 18.607], [5.292, 2.794, 23.667], [3.538, 5.193, 21.661], [0.131, 5.043, 19.611], [5.181, 1.001, 20.035], [7.039, 5.194, 21.659], [3.541, 2.471, 21.854], [5.29, 5.235, 23.617], [3.54, 3.942, 23.245], [8.793, 2.795, 23.67], [1.789, 1.36, 22.139], [7.481, 4.074, 17.863], [5.292, 8.045, 23.668], [7.042, 3.942, 23.243], [1.792, 5.237, 23.624], [7.117, 1.536, 18.186], [3.794, 5.435, 16.111], [4.376, 8.528, 14.03], [0.146, 6.389, 18.085], [7.489, 5.223, 16.231], [5.654, 9.712, 15.407], [8.68, 8.698, 13.526], [5.756, 4.209, 15.92], [8.928, 6.563, 16.214], [0.809, 0.15, 15.414], [9.47, 9.393, 15.447], [10.499, 5.117, 16.049], [8.847, 3.914, 20.027], [0.199, 9.455, 12.068], [8.732, 3.869, 14.97], [1.042, 6.988, 12.634], [10.169, 2.071, 14.455], [7.168, 10.452, 13.672], [6.829, 3.397, 13.829]]}, "structure_after_r2SCAN": {"cell_angstrom": [10.5, 10.5, 29.0], "elements": "Si O Si Si Si O O O O Si O O Si O O O O O Si O O Si O O Si Si O Si O Si O O O O Si O O Si O Si O O O Si Si O Si Si Si O Si O O O Si O O O O O O O O Si O O O O O Si O O O Hf Hf Hf Hf Hf Hf O Hf O Hf O O O O O Hf Hf O O O O Hf O O O Hf O O O O O Hf O O O O Hf Hf Hf Hf O O O O O O O O Hf O Hf O O O Hf O O O O Hf O O O O Hf O Hf O O Hf O O Yb Yb O Mg O O O O O Yb Yb O O O O Yb Mg Yb", "tags": "1111011000111011111000110010011000100100011110010011110001100100001101111212212111112121222112222111121212112122121122111121122111221122222212221111111111111111111", "positions_angstrom": [[9.031, 9.116, 11.924], [8.05, 10.43, 11.727], [5.369, 8.688, 11.126], [2.258, 7.232, 9.58], [8.864, 7.868, 6.488], [10.319, 2.021, 12.2], [1.558, 5.912, 10.232], [5.533, 2.681, 6.825], [7.373, 4.471, 6.185], [2.384, 2.802, 9.04], [4.913, 1.343, 16.645], [9.337, 3.942, 10.425], [4.682, 5.654, 11.885], [10.433, 10.126, 8.716], [4.381, 9.724, 10.348], [8.704, 1.381, 9.815], [8.913, 8.162, 10.606], [3.435, 1.766, 9.837], [7.856, 7.517, 9.549], [9.747, 3.645, 5.536], [7.304, 3.575, 8.629], [9.928, 2.061, 5.916], [4.69, 7.323, 11.823], [3.526, 0.395, 14.639], [4.35, 5.27, 8.945], [6.373, 3.944, 7.335], [2.523, 0.789, 17.073], [0.784, 9.171, 7.704], [3.167, 4.187, 8.826], [1.571, 5.656, 11.838], [0.714, 4.361, 12.2], [6.188, 0.344, 5.806], [8.029, 0.079, 7.651], [1.421, 7.861, 8.389], [0.075, 3.213, 11.192], [2.064, 2.247, 7.577], [4.922, 0.519, 8.159], [5.037, 0.732, 15.189], [10.311, 8.581, 6.567], [8.949, 4.845, 6.318], [3.718, 6.763, 9.024], [2.198, 8.328, 10.763], [5.612, 5.023, 13.001], [8.52, 4.537, 9.195], [4.666, 0.707, 9.725], [1.906, 10.106, 7.02], [2.13, 1.106, 6.444], [7.573, 1.32, 10.967], [5.07, 1.144, 6.659], [5.334, 5.141, 7.676], [2.316, 10.403, 15.677], [2.389, 8.912, 13.31], [6.07, 1.17, 10.382], [7.845, 5.916, 9.724], [7.746, 10.481, 6.046], [3.649, 1.097, 5.86], [9.071, 6.394, 5.812], [5.029, 5.062, 10.412], [1.904, 3.934, 19.018], [9.815, 1.931, 7.545], [0.899, 1.515, 5.445], [5.743, 9.396, 12.533], [9.45, 4.824, 7.875], [9.256, 0.728, 8.484], [8.181, 7.773, 7.972], [7.981, 8.925, 5.606], [3.11, 5.418, 12.357], [7.553, 2.494, 12.017], [8.751, 1.072, 5.329], [1.405, 8.466, 12.177], [6.443, 8.161, 10.031], [1.109, 2.902, 9.982], [3.77, 6.513, 17.543], [7.157, 9.259, 22.756], [5.959, 8.23, 16.748], [8.907, 6.675, 21.658], [5.405, 1.424, 21.655], [3.708, 5.148, 19.057], [5.405, 6.673, 21.659], [7.032, 6.666, 17.536], [7.092, 5.295, 19.141], [8.818, 9.271, 19.042], [8.924, 2.626, 18.154], [2.117, 9.161, 18.861], [1.904, 10.554, 23.126], [5.467, 3.967, 19.03], [0.16, 5.267, 21.178], [1.275, 3.182, 15.465], [0.156, 9.262, 22.757], [1.905, 6.674, 21.662], [0.152, 10.516, 21.173], [10.518, 1.371, 17.656], [1.971, 6.436, 19.491], [3.654, 10.511, 21.171], [0.156, 4.01, 22.759], [7.157, 2.537, 21.367], [1.903, 2.86, 23.183], [5.397, 6.37, 19.631], [9.002, 7.628, 17.736], [3.65, 3.784, 17.211], [8.875, 6.487, 19.47], [8.907, 8.111, 23.184], [8.902, 1.172, 19.591], [5.405, 10.552, 23.128], [7.093, 0.035, 19.022], [0.157, 7.792, 21.367], [8.688, 0.646, 14.633], [5.935, 1.537, 14.143], [8.904, 10.553, 23.132], [3.558, 0.076, 18.995], [8.907, 1.424, 21.657], [3.656, 9.26, 22.756], [0.183, 10.31, 18.925], [1.906, 8.114, 23.186], [1.95, 1.178, 19.518], [1.931, 6.256, 15.703], [7.158, 10.51, 21.172], [3.655, 7.786, 21.37], [7.802, 8.991, 16.649], [10.406, 3.913, 17.44], [2.808, 8.901, 16.108], [5.718, 3.026, 17.279], [0.155, 2.544, 21.364], [1.708, 2.699, 17.34], [5.106, 7.12, 15.269], [7.157, 7.786, 21.368], [8.903, 5.302, 23.129], [1.964, 7.543, 17.476], [10.612, 8.931, 17.251], [5.414, 9.375, 18.298], [5.406, 2.86, 23.181], [3.652, 5.259, 21.176], [0.224, 5.071, 19.159], [5.328, 1.084, 19.553], [7.153, 5.26, 21.173], [3.655, 2.537, 21.368], [5.404, 5.301, 23.131], [3.654, 4.008, 22.759], [8.907, 2.861, 23.185], [1.903, 1.426, 21.654], [7.562, 4.083, 17.498], [5.406, 8.111, 23.182], [7.156, 4.008, 22.757], [1.906, 5.303, 23.138], [7.244, 1.545, 17.704], [3.884, 5.391, 15.655], [4.296, 8.58, 13.929], [0.24, 6.431, 17.664], [7.582, 5.323, 15.925], [5.7, 9.719, 15.234], [8.539, 8.654, 13.392], [5.846, 4.199, 15.637], [9.043, 6.702, 15.823], [0.852, 0.153, 15.049], [9.528, 9.361, 15.196], [10.586, 5.198, 15.638], [8.973, 3.949, 19.599], [0.118, 9.443, 12.044], [8.795, 3.921, 14.74], [0.881, 6.936, 12.556], [10.201, 2.05, 14.271], [7.148, 10.378, 13.6], [6.87, 3.435, 13.695]]}, "run_times": ["melt and quench of 2 cells with the learned potential PET-MAD, 64 runs (163 atoms): 2,110 to 5,695 s each on 4 vCPUs (AMD EPYC, Intel Xeon).", "r²SCAN relaxation in VASP, 128 runs (163 atoms): 940 to 15,876 s each on 16 vCPUs (AMD EPYC, Intel Xeon).", "HSE06 single point in VASP, 4 runs (163 atoms): 1,570 to 2,206 s each on 16 vCPUs (AMD EPYC)."]}